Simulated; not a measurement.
{"formula": "C13H18N2O", "space_group": "P2_1", "property": "relaxed structure and formation energy", "method": {"name": "r²SCAN+rVV10", "program": "dft", "known_error": "On molecular and organic crystals with hydrogen in our tests, none with a Hubbard U, it put 14 formation energies 0.1 eV per atom below their measured enthalpies, and made volumes 5% too small, on average. Its competing phases and elements may have used any of our builds. Put on one zero, their energies agreed within 0.13 meV per atom in nine of ten, but about one magnetic run in fifty ended in another state."}, "notes": ["The hull is built from a list of measured and predicted phases of these elements, in the same method. Most of those were relaxed by a learned potential and then loosely by DFT, which in a few left the potential's cell as it was.", "The formation energy leaves out zero-point energy, which matters with so much hydrogen, and in our tests those of compounds rich in N–H bonds lay 0.06 to 0.19 eV per atom below their measured enthalpies.", "The cohesive energy is relative to free atoms, and not to free molecules.", "An organic compound can lie far above the hull and still keep, since its bonds change only over high barriers.", "The groups are judged by their atoms' distances, and leave out bonds to metals.", "A label such as C1 counts that element's sites, in the structure's order.", "The formation energy is relative to graphite, H₂ molecules, O₂ molecules and N₂ molecules.", "Our list of phases has no other structure of this formula, so none was compared.", "In a crystal of molecules, the gap in r²SCAN+rVV10 was typically 35 to 45% narrower than by G₀W₀ in our tests."], "values": {"formation_energy_eV_per_atom": -0.138, "energy_above_hull_meV_per_atom": 138, "cohesive_energy_eV_per_atom": 4.69, "band_gap_eV": 3.4, "gap_is_direct": true, "least_direct_gap_eV": 3.4, "density_g_per_cm3": 1.32, "volume_Å3_per_atom": 8.06, "magnetic_order": "none", "covalent_groups_of_non_metals_per_formula_unit": {"C13H18N2O": 1}, "dimensions_of_bonding": 0, "is_polar": true, "nearest_neighbours_Å": {"H–N": 1.02, "C–H": 1.08, "C–O": 1.24, "C–N": 1.34, "C–C": 1.39}, "neighbours": {"C1 and C9": "2 H at 1.09 to 1.10 Å (106 to 108° apart) and 2 C at 1.51 to 1.55 Å (C–C–C 110 to 115°)", "C2": "1 H at 1.10 Å, 1 N at 1.46 Å and 2 C at 1.52 and 1.55 Å", "C3, C8, C11, C12 and C13": "1 H at 1.08 to 1.09 Å and 2 C at 1.39 to 1.40 Å (C–C–C 119 to 121°)", "C4": "3 H (2 at 1.09 and 1 at 1.10 Å) and 1 N at 1.45 Å", "C5": "3 C (1 at 1.39, 1 at 1.40 and 1 at 1.52 Å)", "C6 and C10": "2 H at 1.09 to 1.10 Å (106 to 107° apart), 1 N at 1.45 to 1.46 Å and 1 C at 1.53 Å (N–C–C 113 to 117°)", "C7": "1 O at 1.24 Å, 1 N at 1.34 Å (O–C–N 121°) and 1 C at 1.51 Å", "H1, H2, H3, H4, H5, H6, H7, H8, H9, H10, H11, H12, H13, H14, H15, H17 and H18": "1 C at 1.08 to 1.10 Å", "H16": "1 N at 1.02 Å, facing 1 O at 1.94 Å (N–H···O 150°)", "O": "1 C at 1.24 Å", "N1": "3 C (1 at 1.45 and 2 at 1.46 Å)", "N2": "1 H at 1.02 Å and 2 C at 1.34 and 1.45 Å (C–N–C 126°)"}, "lowest_mixture_of_other_formulas": [{"formula": "CH4", "space_group": "I-43m", "share_of_atoms": 0.368, "formation_energy_eV_per_atom": -0.258, "structure_is_from": "the Materials Project"}, {"formula": "C", "share_of_atoms": 0.309}, {"formula": "NH3·H2O", "space_group": "Pbca", "share_of_atoms": 0.206, "formation_energy_eV_per_atom": -0.675}, {"formula": "NH3", "space_group": "P2_13", "share_of_atoms": 0.118, "formation_energy_eV_per_atom": -0.365, "structure_is_from": "the Materials Project"}], "energy_above_that_mixture_meV_per_atom": 138}, "structure": {"cell": {"a": 5.859, "b": 6.782, "c": 13.863, "beta": 95.72}, "sites": [["C", "2a", 0.0135, -0.0046, 0.141], ["C", "2a", 0.0467, 0.5, 0.7526], ["C", "2a", 0.068, 0.8617, 0.4121], ["C", "2a", 0.1034, 0.3237, 0.3075], ["C", "2a", 0.1262, 0.8922, 0.3177], ["C", "2a", 0.178, 0.8859, 0.9155], ["C", "2a", 0.2008, 0.5202, 0.9284], ["C", "2a", 0.216, 0.7653, 0.4809], ["C", "2a", 0.2926, 0.9494, 0.8264], ["C", "2a", 0.3048, 0.7902, 0.7491], ["C", "2a", 0.338, 0.8244, 0.2941], ["C", "2a", 0.4277, 0.6985, 0.4566], ["C", "2a", 0.4878, 0.7289, 0.3635], ["H", "2a", -0.007, 0.8717, 0.8987], ["H", "2a", 0.0957, 0.4155, 0.5687], ["H", "2a", 0.0788, 0.8496, 0.1248], ["H", "2a", 0.0516, 0.4511, 0.3485], ["H", "2a", 0.1464, 0.1041, 0.1301], ["H", "2a", 0.166, 0.7402, 0.5532], ["H", "2a", 0.1783, 0.3813, 0.2433], ["H", "2a", 0.2004, 0.0791, 0.7959], ["H", "2a", 0.2088, 0.4191, 0.7521], ["H", "2a", 0.2062, 1.0007, 0.9705], ["H", "2a", 0.2394, 0.2474, 0.3523], ["H", "2a", 0.3791, 0.8581, 0.6875], ["H", "2a", 0.3887, 0.8445, 0.2216], ["H", "2a", 0.3472, 0.1782, 0.6555], ["H", "2a", 0.4253, 0.675, 0.7761], ["H", "2a", 0.4241, 0.7142, 0.9963], ["H", "2a", 0.4682, 0.9985, 0.8489], ["H", "2a", 0.4558, 0.1221, 0.4903], ["O", "2a", 0.3125, 0.3718, 0.9565], ["N", "2a", 0.0909, 0.6938, 0.7133], ["N", "2a", 0.2683, 0.702, 0.9571]], "relaxed_in": "r²SCAN+rVV10", "before_relaxation": {"source": "a measured one from the Crystallography Open Database", "space_group": "P2_1", "cell": {"a": 6.047, "b": 6.897, "c": 13.981, "beta": 96.7}, "sites": [["C", "2a", 0.0016, 0, 0.1405], ["C", "2a", 0.0494, 0.5041, 0.7532], ["C", "2a", 0.0695, 0.8588, 0.4087], ["C", "2a", 0.1084, 0.319, 0.3077], ["C", "2a", 0.1222, 0.8955, 0.3156], ["C", "2a", 0.1789, 0.8869, 0.9142], ["C", "2a", 0.2093, 0.5282, 0.9279], ["C", "2a", 0.2156, 0.7627, 0.4757], ["C", "2a", 0.2818, 0.9507, 0.825], ["C", "2a", 0.2917, 0.7954, 0.7477], ["C", "2a", 0.3279, 0.8328, 0.2918], ["C", "2a", 0.4215, 0.7017, 0.4514], ["C", "2a", 0.4758, 0.7368, 0.3598], ["H", "2a", 0.0321, 0.8727, 0.9019], ["H", "2a", 0.0615, 0.4034, 0.5743], ["H", "2a", 0.0633, 0.8751, 0.1252], ["H", "2a", 0.0669, 0.4334, 0.3449], ["H", "2a", 0.1272, 0.0874, 0.131], ["H", "2a", 0.1688, 0.7354, 0.5375], ["H", "2a", 0.1786, 0.3724, 0.2497], ["H", "2a", 0.1972, 0.0557, 0.7975], ["H", "2a", 0.2001, 0.4374, 0.7527], ["H", "2a", 0.2017, 0.9891, 0.9608], ["H", "2a", 0.2354, 0.2557, 0.3456], ["H", "2a", 0.3482, 0.8556, 0.6925], ["H", "2a", 0.3642, 0.8528, 0.2294], ["H", "2a", 0.3807, 0.1961, 0.6561], ["H", "2a", 0.4068, 0.698, 0.7718], ["H", "2a", 0.4072, 0.7119, 0.9897], ["H", "2a", 0.4352, 0.9997, 0.8422], ["H", "2a", 0.4711, 0.1389, 0.5028], ["O", "2a", 0.3194, 0.3842, 0.9567], ["N", "2a", 0.0849, 0.6953, 0.7127], ["N", "2a", 0.2725, 0.7078, 0.9553]]}}, "measured": ["Measured at 150 K: a = 6.047 Å, b = 6.897 Å, c = 13.981 Å and β = 96.70° (Journal of Organic Chemistry, 2012; COD 4027405). The relaxed volume is 5.3% smaller. In the measured cell, the relaxed fractional coordinates put every atom but H within 0.09 Å of its measured place, and every H within 0.26 Å. A measured place of H is often rough, above all where it was found with X-rays, which hardly see H and put it too near the atom that it is bonded to."], "notes_on_the_results": {"notes": ["DFT reaches this structure both by itself and after a learned potential has taken the relaxation's first steps. No distortion of lower symmetry was looked for, except any that an order of spins or orbitals brings, so the crystal may be unstable against one.", "Its volume ends 5% smaller than in the measured structure from which it began. The calculation leaves out thermal and zero-point expansion.", "The strongest bonds, judged by their lengths, form separate C₁₃H₁₈ON₂ groups, and the shortest contact between those is H–O at 1.94 Å. Between atoms other than H it is O–N at 2.86 Å.", "No moments survive from a start with parallel spins.", "The band gap is direct, at a point near k = (0.37, 0, −0.54). The valence bands are as high at the zone-boundary point k = (0, 0, 0.5), to within 0.01 eV. Here k is in the reciprocal axes of the conventional cell."]}, "run_times": {"relaxation_and_ground_state": ["The learned potential PET-MAD, first guess at the structure, which DFT may not use (68 atoms): 37 s on 4 vCPUs (Intel Xeon).", "r²SCAN+rVV10 single point, 2 runs (68 atoms, spin-polarised): 20 s (18 k-points) and 44 s (16 k-points) on 16 vCPUs (Intel Xeon).", "r²SCAN+rVV10 relaxation, 5 runs (68 atoms): from 9 s (24 k-points, 2 steps) to 45 s (18 k-points, 13 steps) on 16 vCPUs, summing to 2.2 min.", "r²SCAN+rVV10 single point with band energies, 3 runs (68 atoms, 24 k-points): from 17 s (bands at 10 k-points) to 54 s (bands at 57 k-points) on 16 vCPUs (Intel Xeon), summing to 1.7 min.", "Together these used 82 vCPU-minutes."]}}